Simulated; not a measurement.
{"material": "P6₃/mmc BN(0001) on P-6m2 WC(11-20)", "what": "A dielectric film's permittivity, and the inverse capacitance of its ideal interface, calculated in r²SCAN+rVV10", "check_against_measurements": "The interface capacitance from this method failed its check against measurements, so it is only an ideal, abrupt interface's and shouldn't be taken for a real device's. On six measured capacitors it did worse than guessing, being about 60 m²/F too low for two of amorphous Al₂O₃, for which sapphire stood in, and from 7 too low to 9 too high for the others. The permittivities were far better than guessing, but also missed the bars that were set beforehand: the static one through a few crystals with soft modes, and the electronic one narrowly.", "cell": {"method": "Both lattices are from r²SCAN+rVV10 in VASP, and the electrode is strained to fit the film. This is the pair's smallest fit, whose faces needn't be those that would grow. The learned potential PET-MAD, with D3's dispersion, relaxed 32 placings and chose the endings and how the two lie. r²SCAN+rVV10 in our DFT code then relaxed the stack to 0.01 eV/Å, within any symmetry that it nearly had, and with the electrode's last 3 Å held where that potential left it. The DFT runs have no spin. It wasn't searched for unstable modes, and nothing tests whether the two would react.", "film": {"bulk_lattice_lengths_A": [2.502, 2.502, 6.471], "atoms": 128, "thickness_between_outer_atoms_A": 23.8, "plane_at_the_interface_before_relaxing": "8 B and 8 N"}, "electrode": {"bulk_lattice_lengths_A": [2.905, 2.905, 2.833], "atoms": 42, "thickness_between_outer_atoms_A": 8.6, "plane_at_the_interface_before_relaxing": "3 W and 3 C", "strain_in_the_plane": "+2.0% and −0.5%"}, "shortest_distance_across": "1.71 Å, from the electrode's C to the film's B"}, "definitions": "The permittivity is along the film's normal. For a film of thickness t, 1/C per area is t/(ε ε₀) plus this one interface's inverse capacitance, and a capacitor's other interface adds its own. t counts from where the film would begin if all its atoms had the density of its middle, and each Å by which that plane is moved into the film adds 11.29/ε m²/F. A negative value only means that the film acts thinner than t. The added oxide thickness is the same quantity in Å of SiO₂. The electrode's imperfect screening is included. A small part of that, the Fermi level's rise within its bands, was worked out from its levels outside the program. Here t counts from 0.92 Å above the electrode's highest atom. Our DFT code's own output counts t from the input's dielectric_boundary, midway between the two sides, and lacks that small part, so it prints another value.", "with_relaxed_ions": {"method": "r²SCAN+rVV10, on 5×3 k-points with 0.15 eV of Gaussian smearing. A charged sheet over the film draws in 3×10¹² electrons per cm², and the values come from a straight line through the potential's change in the film. The ions relax in its field, at 0 K, with the film free along its normal and in shear but clamped in its plane. Constant forces cancel those that the first relaxation left.", "program": "Our DFT code (PAW, 500 eV)", "known_error": "The permittivity was a median of 4% from measurements at room temperature, on 39 crystals, but four of the five measured above 30 came out 18 to 110% too high. The inverse capacitance failed its check, and in trials on about 40 stacks a thicker film, a tighter relaxation or an electrode's finer k-mesh moved it by up to 0.8 m²/F, but for one that then fell into another structure.", "errors_from_the_lines_bend_and_any_leak_alone": {"permittivity": 0.002, "inverse_capacitance_m2_per_F": 0.03}, "static_permittivity": 3.25, "inverse_interface_capacitance_m2_per_F": -3.5, "added_oxide_thickness_A": -1.2}, "with_frozen_ions": {"method": "r²SCAN+rVV10, on 5×3 k-points with 0.15 eV of Gaussian smearing. A charged sheet over the film draws in 3×10¹² electrons per cm², and the values come from a straight line through the potential's change in the film. The ions are frozen.", "program": "Our DFT code (PAW, 500 eV)", "known_error": "The permittivity was 5% too high on average, against 36 measured crystals. This inverse capacitance wasn't compared with measurements. A k-mesh twice as fine moved it by up to 0.3 m²/F on ten electrodes. VASP repeated it within 0.5 on five of the six stacks that had a value in both codes.", "errors_from_the_lines_bend_and_any_leak_alone": {"permittivity": 0.002, "inverse_capacitance_m2_per_F": 0.04}, "electronic_permittivity": 2.73, "inverse_interface_capacitance_m2_per_F": -2.9, "added_oxide_thickness_A": -1.0}, "bulk_crystal": {"method": "The dielectric response of the film's bulk crystal in r²SCAN+rVV10, along the film's normal, at 0 K and in a fixed cell", "program": "our DFT code", "known_error": "Against measurements, the electronic value was 5% too high on average (41 crystals). The static one was a median of 5% off (43), but up to 60% too high where a mode is soft, and over three times too high in rutile.", "pressure_at_this_lattice_GPa": -0.4, "static_permittivity": 3.34, "electronic_permittivity": 2.77}, "structure": {"about": "As relaxed above. The first 128 atoms are the film's.", "cell_in_the_plane_A": [[5.005, 0.0], [0.0, 8.668]], "symbols": "B N B N B N B N B N B N B N B N B N B N B N B N B N B N B N B N B N B N B N B N B N B N B N B N B N B N B N B N B N B N B N B N B N B N B N B N B N B N B N B N B N B N B N B N B N B N B N B N B N B N B N B N B N B N B N B N B N B N B N B N B N B N B N B N W C W C W C W C W C W C W C W C W C W C W C W C W C W C W C W C W C W C W C W C W C", "positions_A": "0.08 1.42 40.04; 1.33 0.70 40.04; 1.33 0.70 36.76; 5.09 1.43 36.76; 0.08 1.43 33.48; 1.33 0.71 33.48; 1.34 0.72 30.21; 0.09 1.45 30.21; 0.11 1.46 26.94; 1.36 0.74 26.94; 1.37 0.75 23.68; 0.12 1.47 23.68; 5.13 1.47 20.43; 1.37 0.75 20.44; 1.37 0.67 17.37; 5.13 1.41 17.32; 2.58 1.42 40.04; 3.83 0.70 40.04; 3.83 0.70 36.76; 2.58 1.43 36.76; 2.58 1.43 33.48; 3.84 0.71 33.48; 3.84 0.72 30.21; 2.59 1.45 30.21; 2.61 1.46 26.94; 3.86 0.74 26.94; 3.87 0.75 23.68; 2.62 1.47 23.68; 2.62 1.47 20.43; 3.88 0.75 20.44; 3.88 0.69 17.37; 2.62 1.40 17.42; 1.33 3.59 40.04; 2.58 2.87 40.04; 2.58 2.87 36.76; 1.33 3.59 36.76; 1.33 3.60 33.48; 2.58 2.88 33.48; 2.59 2.89 30.21; 1.34 3.61 30.21; 1.36 3.63 26.94; 2.61 2.91 26.94; 2.62 2.92 23.67; 1.37 3.64 23.67; 1.37 3.64 20.38; 2.62 2.92 20.40; 2.58 2.84 17.11; 1.36 3.58 16.97; 0.08 5.76 40.04; 1.33 5.03 40.04; 1.33 5.04 36.76; 5.09 5.76 36.76; 0.08 5.77 33.48; 1.33 5.04 33.48; 1.34 5.06 30.21; 0.09 5.78 30.21; 0.11 5.80 26.94; 1.36 5.07 26.94; 1.37 5.08 23.67; 0.12 5.81 23.67; 5.13 5.80 20.38; 1.37 5.08 20.37; 1.41 4.96 16.23; 5.13 5.79 16.53; 3.83 3.59 40.04; 0.08 2.87 40.04; 5.09 2.87 36.76; 3.83 3.59 36.76; 3.84 3.60 33.48; 5.09 2.88 33.48; 5.10 2.89 30.21; 3.84 3.61 30.21; 3.86 3.63 26.94; 5.11 2.91 26.94; 5.12 2.92 23.67; 3.87 3.64 23.67; 3.88 3.64 20.38; 5.13 2.92 20.40; 0.15 2.84 17.04; 3.86 3.53 16.79; 2.58 5.76 40.04; 3.83 5.03 40.04; 3.83 5.04 36.76; 2.58 5.76 36.76; 2.58 5.77 33.48; 3.84 5.04 33.48; 3.84 5.06 30.21; 2.59 5.78 30.21; 2.61 5.80 26.94; 3.86 5.07 26.94; 3.87 5.08 23.67; 2.62 5.81 23.67; 2.62 5.80 20.38; 3.88 5.08 20.36; 3.89 5.01 16.63; 2.66 5.79 16.70; 1.33 7.92 40.04; 2.58 7.20 40.04; 2.58 7.20 36.76; 1.33 7.93 36.76; 1.33 7.93 33.48; 2.58 7.21 33.48; 2.59 7.23 30.21; 1.34 7.95 30.21; 1.36 7.96 26.94; 2.61 7.24 26.94; 2.62 7.25 23.67; 1.37 7.97 23.68; 1.37 7.97 20.43; 2.62 7.25 20.41; 2.62 7.19 17.08; 1.37 7.88 17.27; 3.83 7.92 40.04; 0.08 7.20 40.04; 5.09 7.20 36.76; 3.83 7.93 36.76; 3.84 7.93 33.48; 5.09 7.21 33.48; 5.10 7.23 30.21; 3.84 7.95 30.21; 3.86 7.96 26.94; 5.11 7.24 26.94; 5.12 7.25 23.67; 3.87 7.97 23.68; 3.88 7.97 20.43; 5.13 7.25 20.42; 0.14 7.17 17.01; 3.88 7.90 17.22; 3.36 3.31 6.00; 1.91 4.75 6.02; 0.96 3.31 7.28; 4.30 4.75 7.31; 3.47 3.31 8.78; 1.78 4.75 8.78; 0.95 3.31 10.21; 4.29 4.75 10.22; 3.46 3.31 11.65; 1.79 4.76 11.67; 0.96 3.31 13.12; 4.27 4.76 13.15; 3.43 3.27 14.50; 1.79 4.74 14.58; 3.36 6.20 6.00; 1.91 7.64 6.02; 0.96 6.20 7.28; 4.30 7.64 7.31; 3.47 6.20 8.78; 1.78 7.64 8.78; 0.95 6.20 10.22; 4.29 7.64 10.22; 3.46 6.19 11.66; 1.79 7.64 11.66; 0.96 6.20 13.13; 4.31 7.61 13.14; 3.42 6.19 14.55; 1.94 7.64 14.36; 3.36 0.42 6.00; 1.91 1.86 6.02; 0.96 0.42 7.28; 4.30 1.86 7.31; 3.47 0.42 8.78; 1.78 1.86 8.78; 0.95 0.42 10.21; 4.29 1.86 10.22; 3.47 0.42 11.66; 1.80 1.86 11.65; 0.97 0.42 13.12; 4.30 1.88 13.11; 3.38 0.43 14.44; 1.94 1.87 14.35"}, "run_times": ["structure search with the learned potential PET-MAD and D3 (170 atoms): 462 s on 16 vCPUs (AMD EPYC).", "r²SCAN+rVV10 relaxation of the stack in our DFT code (170 atoms): 642 s on 32 vCPUs (AMD EPYC).", "r²SCAN+rVV10 gating of the stack with frozen ions in our DFT code (170 atoms): 418 s on 16 vCPUs (AMD EPYC).", "r²SCAN+rVV10 gating of the stack with relaxed ions in our DFT code (170 atoms): 1,400 s on 32 vCPUs (AMD EPYC).", "r²SCAN+rVV10 dielectric response of the bulk crystal in our DFT code (4 atoms): 15 s on 16 vCPUs (AMD EPYC)."]}